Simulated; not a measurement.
{"formula": "In2SeS2", "space_group": "P-3m1", "property": "electric field gradients and quadrupole couplings", "method": {"name": "r²SCAN+rVV10", "program": "dft", "known_error": "In our tests on 74 crystals, 83 quadrupole couplings of various elements lay typically 10% from the measured ones, and within 25% four times in five, though small ones can be far off."}, "notes": ["The gradients are for atoms at rest. Vzz is the tensor's principal value of largest size. A coupling is the size of eQVzz/h, for the isotope's tabulated quadrupole moment Q (Stone, IAEA, INDC(NDS)-0833, 2021).", "Spin–orbit coupling is left out, which can move the gradients at and beside In. In our tests it moved some heavy elements' by next to nothing, and Bi's in Bi₂Se₃ by over half."], "caution": "The crystal's structure or ground state is in some doubt; see the notes after the results.", "structure": {"cell": {"a": 3.854, "c": 9.186}, "sites": [["In", "2d", "1/3", "2/3", 0.2049], ["Se", "1a", 0, 0, 0], ["S", "2d", "1/3", "2/3", 0.6649]], "relaxed_in": "r²SCAN+rVV10", "starting_structure": "a calculated one from the Alexandria database"}, "values": {"sites": {"In": {"Vzz_1e21_V_per_m2": 8.06, "asymmetry": 0.0, "Vzz_axis": "along c", "isotope": "115In", "quadrupole_coupling_size_MHz": 150, "highest_NQR_line_MHz": 25.1}, "Se": {"Vzz_1e21_V_per_m2": 0.008, "asymmetry": 0.0}, "S": {"Vzz_1e21_V_per_m2": -5.03, "asymmetry": 0.0, "isotope": "33S", "quadrupole_coupling_size_MHz": 8.44, "highest_NQR_line_MHz": 4.22}}}, "ground_state": {"method": "r²SCAN+rVV10", "program": "dft", "energy_above_hull_meV_per_atom": 35, "magnetic_order": "none"}, "notes_on_the_results": {"notes": ["By Löwdin's projections, In's p orbital along the axis of Vzz holds 0.49 electrons, and the two across it 0.52 each on average. These counts move charge from anions to cations, so they compare only between sites with like neighbours, and to about 0.03 electron. In our tests an imbalance of under 0.2 electron followed the gradient poorly.", "The remaining notes are on the crystal's structure and ground state.", "The crystal's relaxation moved far from the starting structure.", "The crystal's relaxation began in space group C2/m with 10 atoms in the primitive cell, and ended within 0.03 Å of the higher symmetry of space group P-3m1.", "At its size, the gap in r²SCAN+rVV10 is typically 20 to 40% too narrow, by our tests, and can be under half the real one."]}, "run_times": {"this_property": ["r²SCAN+rVV10 single point with electric field gradients (5 atoms, 400 k-points): 9 s on 4 vCPUs (AMD EPYC).", "r²SCAN+rVV10 single point (5 atoms, 400 k-points): 8 s on 4 vCPUs (AMD EPYC).", "Together these used 68 vCPU-seconds."]}}